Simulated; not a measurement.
{"formula": "Yb2AmNbO6", "space_group": "Pc", "property": "magnetic ground state among collinear orders", "method": {"name": "r²SCAN", "program": "dft", "known_error": "On compounds of Ce, Yb and the actinides in our tests, it told rightly whether a magnet has a net moment or is an antiferromagnet in 29 of 41, and gave moments to 30 of 43 that have no magnetic order."}, "notes": ["The moments are spins alone, and a site's is that within a sphere whose radius is about 0.4 of its atom's shortest bond.", "A label such as Yb1 counts that element's sites, in the structure's order.", "The values with spin–orbit coupling rest on a further run, with no atom moved and the spins started along c. All the others leave it out.", "The polarisation is averaged over about 0.1 eV.", "One compound that might be among its lowest competing phases, Yb₅Am₁₁O₂₄ (structure by analogy, space group P1, with 40 atoms in its primitive cell), went uncalculated, so the energy above the hull may be too low.", "Nearly all the compounds of Am from which the hull is built are copies of like elements' compounds, so a missing competing phase is likelier than usual.", "r²SCAN binds trivalent Yb too weakly, by about 0.6 eV for each Yb atom beyond its usual error, and divalent YbCl₂ by 0.4, in our tests against measurement. It also puts Yb's filled 4f levels too high, which narrows the gap of a compound of divalent Yb or closes it.", "A partly filled 5f shell has several states in r²SCAN, and a calculation can end in one that is up to 0.1 eV per atom above the lowest, with another gap and another ranking of the magnetic orders. In our tests against measurement, r²SCAN bound trivalent americium too weakly, by about 0.8 eV for each Am atom, and tetravalent by 0.4. So it can make americium divalent where it really isn't.", "The moments on americium are the spins alone, without the orbital moment. In trivalent americium, the usual kind, the orbital moment cancels the spin, so americium may really have no moment.", "r²SCAN can give a metal moments that are too large, or that the real one lacks, and can choose the wrong order."], "caution": "Some of these results are doubtful; see the notes after them.", "structure": {"cell": {"a": 5.623, "b": 5.865, "c": 9.868, "beta": 124.92}, "sites": [["Yb", "2a", 0, 0.1847, 0], ["Yb", "2a", 0.2257, 0.2543, 0.7491], ["Am", "2a", 0.4549, 0.303, 0.4963], ["Nb", "2a", 0.7224, 0.2519, 0.2466], ["O", "2a", 0.0576, 0.052, 0.3052], ["O", "2a", 0.3679, 0.4279, 0.187], ["O", "2a", 0.4631, 0.0251, 0.6802], ["O", "2a", 0.6223, 0.2876, 0.0158], ["O", "2a", 0.8514, 0.1996, 0.4817], ["O", "2a", 0.9584, 0.4581, 0.8148]], "relaxed_in": "r²SCAN", "starting_structure": "a guess, made by putting other elements into another crystal's structure, with its cell estimated from like compounds, by learned potentials and a fit to DFT's volumes"}, "values": {"magnetic_order": "ferromagnetic", "kind_of_order_is_decided_in_this_method": true, "net_moment_μB_per_formula_unit": 6.0, "magnetisation_T": 0.52, "site_moments_μB": {"Yb1": -0.37, "Yb2": -0.49, "Am": 5.9, "Nb": 0.11}, "spin_polarisation_at_fermi_level_percent": 100, "whole_band_gap_of_the_insulating_spin_eV": 1.44, "with_spin_orbit": {"sizes_of_spin_moments_μB": {"Yb": {"from": 0.25, "to": 0.36}, "Am": 5.68}, "net_spin_moment_μB_per_formula_unit": 6.05}, "without_it_on_the_same_k_points": {"sizes_of_spin_moments_μB": {"Yb": {"from": 0.37, "to": 0.49}, "Am": 5.9}, "net_spin_moment_μB_per_formula_unit": 6.0}, "list_of_orders": [{"order": "parallel spins", "energy_meV_per_magnetic_atom": 0}, {"order": "spins opposed in half of the Am–Am pairs at 5.44 Å, none at 5.87 Å, all of the Yb1–Yb2 pairs at 3.39 Å and all of the Am–Yb2 pairs at 3.28 Å", "energy_meV_per_magnetic_atom": 5.7}, {"order": "spins opposed in half of the Am–Am pairs at 5.44 Å, none at 5.87 Å, none of the Yb1–Yb2 pairs at 3.39 Å and all of the Am–Yb2 pairs at 3.28 Å", "energy_meV_per_magnetic_atom": 11.9}, {"order": "spins opposed in all of the Am–Am pairs at 5.44 Å, all at 5.87 Å, none of the Yb1–Yb2 pairs at 3.39 Å and all of the Am–Yb2 pairs at 3.28 Å", "energy_meV_per_magnetic_atom": 15.1}]}, "ground_state": {"method": "r²SCAN", "program": "dft", "energy_above_hull_meV_per_atom": 21}, "notes_on_the_results": {"notes": ["By their coarse meshes of k-points, the list's energies can be several meV off.", "The pairs of Am spins that O bridges at over 140° are Am–O–Am at 5.44 Å (151 to 153°). The opposed moments on Yb are too small to count in the order's name, and over 0.5 μB they would make it ferrimagnetic.", "This is the lowest state found from 30 collinear starts. The list's distances and energies, per Am, are from rougher runs with fewer k-points, on the structure relaxed from parallel spins. With the two compared states relaxed and with the full k-points, the best other state lies 5.5 meV per Am higher. The list leaves out further states, from +12.6 up.", "It is a half-metal, with its gap in the minority spin. r²SCAN puts the filled 5f levels of americium too high and the empty ones too low, which can close a gap, and then makes its magnetic order and spin polarisation unreliable.", "With an open 4f shell on Yb, the crystal may really have a gap: in our tests r²SCAN left none in NaYbS₂, to which HSE06 gave 2.2 eV.", "Spin–orbit coupling takes the ground state's density of states at the Fermi level from 0.78 to 1.04 per eV per atom. So large a change may come from a sharp peak, and is then unreliable."]}}